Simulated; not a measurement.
{"formula": "Lu2SiO5", "space_group": "P2_1/c", "property": "point defect", "of": {"defect": "C on O's site", "site": ["O", "4e", 0.2884, 0.0599, 0.3023]}, "method": {"name": "r²SCAN supercell at one k-point, searched from several starting structures in PBEsol, relaxed in VASP, given its energies by single points in our DFT code, corrected for its size, and set against HSE06's band edges", "program": "VASP 6.6.1 for the supercells' structures, with our DFT code for their energies, our DFT code for the band edges and the permittivity, and pydefect 0.10.1 for the correction", "known_error": "Twenty-four acceptors' levels were 0.26 eV from measured ones on average, and mostly too deep; formation energies were 0.5 eV off for Schottky and Frenkel pairs, nearly all in halides, and a like calculation of neutral oxygen vacancies was 0.8 eV off. All those tests but the oxygen vacancies' had VASP's energies for the supercells, and not our DFT code's. The cells weren't relaxed again in our DFT code, which would usually change the energies only slightly. A capture's relaxation and emission peak are more sensitive to that."}, "notes": ["The remaining notes are on the crystal's structure and ground state.", "A real form can lie above another if it is made at high pressure or temperature. DFT can also misrank two forms, as r²SCAN puts rutile above anatase, and hcp Co above bcc.", "The gap in r²SCAN is typically 20 to 30% too narrow, by our tests."], "caution": "Some of these results are doubtful; see the notes after them.", "values": {"host_band_gap_eV": 6.35, "stable_charges": null, "transition_levels": [{"charges": "+4/+3", "above_valence_band_eV": 1.47, "below_conduction_band_eV": 4.88}, {"charges": "+3/+2", "above_valence_band_eV": 2.16, "below_conduction_band_eV": 4.18}, {"charges": "+2/0", "above_valence_band_eV": null, "below_conduction_band_eV": null}, {"charges": "0/-1", "above_valence_band_eV": null, "below_conduction_band_eV": null}, {"charges": "-1/-2", "above_valence_band_eV": 4.23, "below_conduction_band_eV": 2.12}], "formation_energy_with_fermi_level_at_valence_band_top_eV": {"+4": -4.68, "+3": -3.21, "+2": null, "+1": 2.41, "0": null, "-1": 8.11, "-2": 12.34}, "formation_energy_with_fermi_level_in_mid_gap_eV": null, "growth_for_these_energies": {"favours_the_defect": "most", "chemical_potentials_from_elements_at_0_K_eV": {"C": 0.0, "O": -4.49}, "in_equilibrium_with": ["the phases into which the crystal would decompose, in its place", "elemental C", "solid Lu₂O₃ from the Materials Project", "solid Lu₆Si₄O₁₇ (structure by analogy)", "solid SiC from the Materials Project"]}, "unpaired_electrons": {"+4": 0, "+3": 1, "+2": null, "0": 0, "-1": 1, "-2": 0}, "capture_of_a_carrier": {"charge_before": 1, "captures": "hole", "zero_phonon_line_eV": 3.45, "relaxation_energy_eV": 2.85, "mean_phonon_energy_meV": 32, "huang_rhys_factor": 89.4, "classical_barrier_to_nonradiative_capture_eV": 0.03, "emission_peak_if_radiative_eV": null, "emission_width_at_300_K_eV": null}}, "structure": {"cell": {"a": 9.044, "b": 6.636, "c": 6.609, "beta": 101.55}, "sites": [["Lu", "4e", 0.0328, 0.1187, 0.2296], ["Lu", "4e", 0.3557, 0.141, 0.0082], ["Si", "4e", 0.2978, 0.5966, 0.0002], ["O", "4e", 0.1081, 0.1216, 0.925], ["O", "4e", 0.1152, 0.6455, 0.9769], ["O", "4e", 0.2884, 0.0599, 0.3023], ["O", "4e", 0.3565, 0.0632, 0.6842], ["O", "4e", 0.3993, 0.704, 0.5031]], "relaxed_in": "r²SCAN", "starting_structure": "a measured one from the Crystallography Open Database"}, "ground_state": {"method": "r²SCAN", "program": "our DFT code", "energy_above_hull_meV_per_atom": 19, "magnetic_order": "none"}, "notes_on_the_results": {"notes": ["Charges from +4 to −2 were calculated, in a supercell of 128 atoms whose images lie 12.1 Å apart. There, at one mean-value k-point, away from Γ, VASP relaxed 24 defect structures with PBEsol, and then, with r²SCAN, the best at each charge that the defect held. A relaxation stops, often at its first step in the second functional, once it is predicted to gain under 4 meV more in the first or 8 meV in the second, and that gain is counted. One that runs out of steps may have up to 50 meV left. The size correction (after Kumagai and Oba) uses a static permittivity of 10.6 to 12.7 by axis. Of three sites it is on the one that is lowest at a charge of −2, by 0.44 and 0.61 eV in PBEsol. Its other charges were started only there, and on another site its levels may differ. Of the five sites that O has, only three were calculated.", "Aligned by the mean electrostatic potential, HSE06's valence-band top lies 0.83 eV below r²SCAN's, and its conduction-band bottom 0.29 eV above r²SCAN's, whose gap is 5.22 eV with the supercell's settings. Unless it is said below, a deep level stays put while those edges move, so its depth changes by that edge's shift.", "The formation energies and levels are from single points in our DFT code with r²SCAN, at the same k-point, on the structures that VASP relaxed: the perfect cell's and the defect's at charges of +4, +3, +2, +1, 0, −1 and −2, and also as the trapped hole distorts it. The elements' energies are our DFT code's too, as the chemical potentials are. The structures, the spins, the orbitals that decide which states count and the relaxation that follows a capture are VASP's. So are r²SCAN's own gap and band edges above, and the energy by which the perfect crystal traps a carrier, which therefore compares only roughly with the energies here.", "At a charge of −2, it has 1 Si at 1.73 Å and 3 Lu at 2.18 to 2.27 Å, where O had 1 Si at 1.66 Å and 3 Lu at 2.22 to 2.41 Å. At a charge of −1, with one unpaired electron and 56% of the atoms' spin on one C, it has 1 Si at 1.76 Å and 3 Lu at 2.24 to 2.38 Å, where O had 1 Si at 1.66 Å and 3 Lu at 2.22 to 2.41 Å. At a charge of +2, it has 2 O at 1.50 to 1.56 Å and 1 Lu at 2.31 Å, where O had 1 Si at 1.66 Å and 3 Lu at 2.22 to 2.41 Å (of which 2 Lu are now 3.39 to 3.83 Å away and 1 Si is now 1.89 Å away), and lies 1.5 Å off the site, and one O atom has moved 0.7 Å towards the defect's site. At a charge of +3, with one unpaired electron and 54% of the atoms' spin on one C, it has 2 O at 1.40 to 1.44 Å, where O had 1 Si at 1.66 Å and 3 Lu at 2.22 to 2.41 Å (of which 3 Lu are now 2.47 to 4.02 Å away and 1 Si is now 1.95 Å away), and lies 1.7 Å off the site, and one O atom has moved 0.7 Å towards the defect's site. At a charge of +4, it has 2 O at 1.28 to 1.34 Å and 1 Lu at 2.59 Å, where O had 1 Si at 1.66 Å and 3 Lu at 2.22 to 2.41 Å (of which 2 Lu are now 2.59 to 2.69 Å away and 1 Si is now 3.35 Å away), and lies 1.7 Å off the site, and one Lu atom has moved 1.0 Å away from the defect's site.", "These energies put the crystal 8 meV per atom above its competing phases of other formulas, which is within the functional's error, so it is taken as level with them, which narrows the chemical potentials' range or fixes them.", "At a charge of +1 the defect can capture a hole from the valence-band top, which frees 3.45 eV. The atoms then move, by 9.9 amu^½ Å in mass-weighted distance, and give 2.85 eV to phonons, so the emission peaks at 0.60 eV. Of that relaxation, 0.33 eV is the correction for the cell's size, mostly for the ions' polarisation beyond it. The motion and its forces are only those within the cell. By the forces that set off that motion, the phonons' mean energy is 32 meV, and so the Huang–Rhys factor is 89. That makes the band 0.71 eV wide at half its height in the cold, and 0.96 eV at 300 K. The two states' parabolas cross 0.03 eV up, which is the classical barrier to capture without light. Any error in HSE06's gap passes into these energies. This capture is at the level (+2/+1), 3.45 eV above the valence-band top and 2.90 eV below the conduction-band bottom. That isn't among the levels above, since the state at a charge of +1 didn't come out stable. In that state, with one unpaired electron and 59% of the atoms' spin on one C, it has 1 O at 1.57 Å, 1 Si at 1.77 Å and 1 Lu at 2.39 Å, where O had 1 Si at 1.66 Å and 3 Lu at 2.22 to 2.41 Å (of which 2 Lu are now 2.46 to 2.59 Å away), and lies 0.4 Å off the site. Stiff modes rule the phonons' mean energy, so the Huang–Rhys factor is a lower bound. By these energies so much of what the capture frees goes to phonons that it would hardly give light, so its peak and width are only for information. The hole is taken from its band's edge, though by this method it first traps itself in this crystal, by 0.69 eV, which would lower the zero-phonon line by as much. In our tests in GaN, this method's emission peaks were 0.15 to 0.9 eV too low.", "The closed shell at a charge of 0 came out unstable beside a stable open one, from whose structure it wasn't started. So a lower form or spin of it may have been missed, and its energy and levels aren't settled. That charge may be the lowest in mid-gap, so the energy there isn't settled.", "These numbers aren't settled, and are only for information. With the Fermi level at the valence-band top, the formation energy came out at 5.38 eV at a charge of 0.", "O₂ is taken as no richer than at 1000 K and 1 bar, and all else is at 0 K. With the Fermi level near enough to the valence-band top, or less than 0.18 eV below the conduction-band bottom, its energy is below zero, so it would form until it had pushed the Fermi level back.", "The size correction reaches 2.3 eV, so the energy at a charge of +4 is less sure. Its structure at a charge of 0 isn't described here, and may differ by bonds that are broken or made. No charge more positive than +4 was calculated, though it may reach one, so a level may be missing, and the formation energy too high. Only the nearest neighbours are listed, so longer bonds may be left out. HSE06 often makes so wide a gap too narrow, by a few tenths of an eV or, in the widest, by over 2 eV, so levels may lie further from one edge or both than is given, and one just inside the true gap may be missed. The edges' error also passes into the formation energies of charged states, and of those with a shallow or localised carrier.", "With two or more holes, this defect may have a lower structure than the search found, since the atoms around it can then bond or move in more ways than were tried. So the values that this is likeliest to change aren't given, and the others are for the structures that were found.", "The remaining notes are on the crystal's structure and ground state.", "The crystal lies 19 meV per atom above another structure of this formula, a measured one (COD 2300211) in space group C2/c."]}, "run_times": {"this_property": ["Our DFT code, r²SCAN single point (32 atoms, 24 k-points): 24 s on 4 vCPUs (AMD EPYC).", "Our DFT code, HSE06 single point with band energies (32 atoms, 18 k-points, bands at 2 k-points): 2.9 min on 16 vCPUs (AMD EPYC).", "Our DFT code, r²SCAN single point with band energies (32 atoms, 54 k-points, bands at 4 k-points): 13 s on 16 vCPUs (AMD EPYC).", "Our DFT code, r²SCAN DFPT Γ-point phonons, permittivity and Born charges with their ground state (32 atoms, 24 k-points, further k-points of its own for the field's response): 2.2 min on 16 vCPUs (AMD EPYC).", "pydefect, finite-size charge corrections, 35 runs: 2 to 9 s each on 4 vCPUs, summing to 1.9 min.", "Our DFT code, r²SCAN single point, 9 runs (128 atoms, 1 k-point): from 58 s (charged cell) to 2.5 min (spin-polarised, charged cell) on 4 vCPUs (Intel Xeon), summing to 15 min.", "Our DFT code, r²SCAN single point with band energies (32 atoms, 54 k-points, bands at 14 k-points): 67 s on 4 vCPUs (Intel Xeon).", "Its runs, timed or not, include those on the perfect crystal, and any on an element, but not those behind its hull of competing phases."]}}